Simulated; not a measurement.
{"formula": "Ti3Pd2Zn2", "space_group": "R-3m", "property": "orbital make-up of the electronic states", "method": {"name": "r²SCAN, with Löwdin's projections of the states", "program": "our DFT code", "known_error": "In our tests on 61 crystals, our DFT code and VASP agreed within 0.05 eV on a centre and 1 point on a share nine times in ten, but another choice of orbitals often changes a share by 10 to 60% of itself, and typically moves a centre by 0.1 eV, or by 0.3 for an early metal's d and 0.7 for a metal's p."}, "notes": ["Our DFT code projects the states on free atoms' orbitals, made orthogonal by Löwdin's method, and our own script averages over energy, so counts and shares are approximate.", "A shell's centre is the mean energy of the middle 80% of its filled states, over all its element's atoms, and its marks are the means around their 10% and 90% points. Its count includes its share of the bonds, so a formally empty shell has one too.", "In our tests against measurement (in arXiv:1505.05245 and arXiv:2007.11150), r²SCAN put the d states of Zn and Cd 1.6 to 3.2 eV too high.", "Energies are from the Fermi level, and states are counted down to −12 eV, or −17 for Ti 3d and Zn 3d. A shell may have gaps between its marks, so its centre is a mean and needn't be a level. Weight in a distant band can pull a mark far out, and the centre too.", "Densities of states are of both spins, and are converged to about 5%, except beside narrow peaks and in dips. Those at the Fermi level are averaged over about 0.1 eV, so beside a steep edge they take in its tail.", "The rest of the states lies in shells that aren't named, such as most elements' outer s, or in no orbital, as between the atoms. Most metals' empty p shells aren't projected on, so their neighbours' counts and shares take in part of that weight."], "caution": "The crystal's structure or ground state is in some doubt; see the notes after the results.", "values": {"filled_shells": {"Ti 3d": {"electrons_per_atom": 3.0, "centre_eV": -1.59, "lower_mark_eV": -4.6, "upper_mark_eV": -0.3}, "Pd 4d": {"electrons_per_atom": 9.3, "centre_eV": -3.75, "lower_mark_eV": -5.0, "upper_mark_eV": -2.5}, "Zn 3d": {"electrons_per_atom": 9.9, "centre_eV": -7.36, "lower_mark_eV": -7.5, "upper_mark_eV": -7.0}}, "states_at_the_fermi_level_per_eV_per_atom": 0.58, "mean_states_per_eV_per_atom_in_ranges_from_the_fermi_level": {"−1.5 to 0 eV": 0.8, "−0.3 to 0 eV": 0.55, "0 to 0.3 eV": 0.48, "0 to 1.5 eV": 0.85}, "shares_at_the_fermi_level_percent": {"Ti 3d": 73, "Pd 4d": 10, "the rest": 17}, "states_at_the_fermi_level_per_eV_per_atom_of_its_element": {"Ti 3d": 0.98, "Pd 4d": 0.2, "Zn 3d": 0.01}}, "structure": {"cell": {"a": 4.395, "c": 18.855}, "sites": [["Ti", "3a", 0, 0, 0], ["Ti", "6c", 0, 0, 0.1347], ["Pd", "6c", 0, 0, 0.424], ["Zn", "6c", 0, 0, 0.2801]], "relaxed_in": "r²SCAN", "starting_structure": "a calculated one from the Alexandria database"}, "ground_state": {"method": "r²SCAN", "program": "our DFT code", "energy_above_hull_meV_per_atom": 70, "magnetic_order": "antiferromagnetic"}, "notes_on_the_results": {"notes": ["Within 1.5 eV of the Fermi level the density of states, per eV and atom and averaged over about 0.1 eV, is highest (1.38) at +1.45 eV. Within 1.5 eV of the Fermi level it is lowest (0.44) at +0.30 eV.", "The remaining notes are on the crystal's structure and ground state.", "Only some starts reach its moments, and DFT often gives such a metal moments that the real one lacks, so this one's may not be real.", "In its magnetic order, a distortion strains the crystal by up to 0.4% and shifts atoms by up to 0.02 Å, which is averaged out in the structure that is given."]}, "run_times": {"this_property": ["Our DFT code, r²SCAN single point with density of states (14 atoms, 240 k-points, 1,650-point k-mesh for the density of states, spin-polarised): 93 s on 16 vCPUs (AMD EPYC)."]}}